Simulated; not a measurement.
{"formula": "CsPb2Br5", "space_group": "I4/mcm", "property": "relaxed structure and ground state", "method": {"name": "optB88-vdW", "program": "VASP 6.6.1", "in_general": "The crystal is relaxed with density functional theory in VASP, a plane-wave PAW code, using optB88-vdW, a nonlocal van der Waals functional, with spin. DFT starts from a learned potential's guess (PET-MAD or PET-OMat) where that lies near the starting structure, and from the starting structure too where the guess goes far. A few collinear magnetic orders are tried wherever a moment survives, and the relaxation keeps the starting symmetry unless such an order lowers it. All this is at 0 K, for perfectly ordered crystals, without zero-point energy, spin–orbit coupling or a Hubbard U. VASP gives the energies, forces and stresses, and our own optimiser moves the atoms and the cell, with the stress corrected for the finite cutoff.", "caveats": ["Spin–orbit coupling, which is left out, may narrow this gap. In our tests on 186 insulators with lead, pooled over methods from PBE and r²SCAN to hybrids and G₀W₀, it took 0.3 eV off the gap in the median, and up to 1.4."]}, "values": {"volume_Å3_per_atom": 33.98, "density_g_per_cm3": 5.78, "formation_energy_eV_per_atom": -1.235, "band_gap_eV": 2.98, "least_direct_gap_eV": 3.18, "magnetic_order": "none"}, "structure": {"cell": {"a": 8.531, "c": 14.94}, "sites": [["Cs", "4a", 0, 0, 0.25], ["Pb", "8h", 0.1649, 0.6649, 0], ["Br", "4c", 0, 0, 0], ["Br", "16l", 0.1515, 0.6515, 0.3678]], "relaxed_in": "optB88-vdW", "starting_structure": "a calculated one from the Materials Project", "before_relaxation": {"space_group": "I4/mcm", "cell": {"a": 8.537, "c": 15.586}, "sites": [["Cs", "4a", 0, 0, 0.25], ["Pb", "8h", 0.1674, 0.6674, 0], ["Br", "4c", 0, 0, 0], ["Br", "16l", 0.1538, 0.6538, 0.3736]]}}, "notes_on_the_results": {"notes": ["Relaxed CsPb₂Br₅: space group I4/mcm, 16 atoms in the primitive cell, 33.98 Å³ per atom, 5.78 g/cm³", "Neighbours: Cs has 10 Br (8 at 3.69 and 2 at 3.74 Å). Pb has 8 Br (2 at 2.97, 2 at 3.19 and 4 at 3.35 Å). Br1 has 4 Pb at 3.19 Å and 2 Cs at 3.74 Å. Br2 has 3 Pb (1 at 2.97 and 2 at 3.35 Å) and 2 Cs at 3.69 Å. The shortest Pb–Pb distance is 3.98 Å.", "Formation energy: −1.235 eV per atom, from bcc Cs (space group Im-3m), fcc Pb (space group Fm-3m) and solid Br₂ (space group Cmce).", "Magnetism: no moments survive from a start with parallel spins.", "Band gap (optB88-vdW): 2.98 eV, indirect, from a point near k = (0.5, 0, 0.03) to the zone-boundary point k = (0, 0, 1). The least direct gap is 3.18 eV, at the zone-boundary point k = (0, 0, 1). Spin–orbit coupling, which is left out, may narrow this gap. In our tests on 186 insulators with lead, pooled over methods from PBE and r²SCAN to hybrids and G₀W₀, it took 0.3 eV off the gap in the median, and up to 1.4. Here k is in the reciprocal axes of the conventional cell."]}, "run_times": {"this_calculation": ["The learned potential PET-MAD, first guess at the structure, which DFT may not use (16 atoms): 8 s on 4 vCPUs (AMD EPYC).", "VASP, optB88-vdW single point, 2 runs (16 atoms): 67 s (16 k-points, spin-polarised, light settings) and 1.8 min (36 k-points) on 32 vCPUs (AMD EPYC).", "The learned potential PET-OMat, finite-difference Hessian to precondition DFT's relaxation (16 atoms): 11 s on 4 vCPUs (Intel Xeon).", "VASP, optB88-vdW relaxation (16 atoms, 16 k-points, 5 steps): 3.9 min on 32 vCPUs (Intel Xeon).", "VASP, optB88-vdW single point with band energies (16 atoms, 16 k-points, bands at 69 k-points): 5.2 min on 32 vCPUs (AMD EPYC).", "Together these used 6.4 vCPU-hours."]}}